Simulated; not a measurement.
{"series": "Core levels after adsorption of TaCl5 on metals with adsorbed O", "what_changes": "the metal, with its usual cover of O", "about": "These values are gathered from the members' own records, and the series may have further members that aren't given here. A pair of members is compared in the methods that have both. The methods disagree on it if two put it in opposite orders, each by more than any stated margin, and it's otherwise too close to tell if one is within that margin. Signs are counted likewise. A percentage is null where the mean size is within the margin. Agreement between methods doesn't show that they're right.", "quantities": [{"quantity": "Ta 4f7/2 binding energy from the Fermi level, in eV", "methods_and_checks": ["Plane-wave PAW DFT in VASP 6.6.1, as the difference of total energies with and without a core hole, corrected on a surface for the hole's periodic images. Each functional takes the same structure, which r²SCAN+rVV10 in our DFT code relaxed, mostly from a learned potential's proposal. Each element's binding energies are tied to one measured line, so the functionals' agreement on their size shows little, and it's their changes between members that test them. The runs have a frozen core, and on our test molecules r²SCAN's 2p shifts of Al, Si, P and S were on average 6 to 7% larger than all-electron PySCF's, by up to 0.6 eV, and some metals' were off by as large a share or more. A small shift whose initial- and final-state parts nearly cancel can be off by a larger one. A member with unlike atoms of an element gives the sort that its note names. Unless the quantity names an element, that atom can be of another element from one member to the next, as the one that binds comes first. Outside metals each face has its own zero, its vacuum level, so a change of binding energy between faces includes that of their potentials, and spectra wouldn't show it as it stands. Members can differ in their site and coverage, and their own records have the known errors."], "members": [{"member": "Mo(110), with half a layer of O in threefold hollows (2×1)", "note": "4f7/2 of Ta in TaCl5, bonded to 5 Cl, and to O of the surface; its sort is unchecked against measurements", "r²SCAN": 25.33, "RPBE": 25.01, "PBEsol": 24.93}, {"member": "Ru(0001), with a quarter layer of O in hcp hollows (2×2)", "note": "4f7/2 of Ta in TaCl5, bonded to 5 Cl, and to O of the surface; its sort is unchecked against measurements", "r²SCAN": 24.78, "RPBE": 24.48, "PBEsol": 24.39}, {"member": "Ir(111), with a quarter layer of O in fcc hollows (2×2)", "note": "4f7/2 of Ta in TaCl5, bonded to 5 Cl, and to O of the surface; its sort is unchecked against measurements", "r²SCAN": 24.9, "RPBE": 24.58, "PBEsol": 24.45}], "agreement": {"margin": 0.1, "all methods": {"on_each_member's_sign": {"agree": 3, "disagree": 0}, "on_each_pair's_order": {"agree": 2, "disagree": 0, "too_close_to_tell": 1}}, "RPBE against r²SCAN": {"on_each_member's_sign": {"agree": 3, "disagree": 0}, "on_each_pair's_order": {"agree": 2, "disagree": 0, "too_close_to_tell": 1}, "mean_difference": -0.313, "mean_absolute_difference_as_percent_of_the_mean_size": 1.3, "mean_absolute_difference_in_changes_between_members_as_percent_of_their_mean_size": 3.6}, "PBEsol against r²SCAN": {"on_each_member's_sign": {"agree": 3, "disagree": 0}, "on_each_pair's_order": {"agree": 2, "disagree": 0, "too_close_to_tell": 1}, "mean_difference": -0.413, "mean_absolute_difference_as_percent_of_the_mean_size": 1.7, "mean_absolute_difference_in_changes_between_members_as_percent_of_their_mean_size": 10.9}}}, {"quantity": "shift from free TaCl5's Ta bonded to 5 Cl, in eV", "methods_and_checks": ["Plane-wave PAW DFT in VASP 6.6.1, as the difference of total energies with and without a core hole, corrected on a surface for the hole's periodic images. Each functional takes the same structure, which r²SCAN+rVV10 in our DFT code relaxed, mostly from a learned potential's proposal. Each element's binding energies are tied to one measured line, so the functionals' agreement on their size shows little, and it's their changes between members that test them. The runs have a frozen core, and on our test molecules r²SCAN's 2p shifts of Al, Si, P and S were on average 6 to 7% larger than all-electron PySCF's, by up to 0.6 eV, and some metals' were off by as large a share or more. A small shift whose initial- and final-state parts nearly cancel can be off by a larger one. A member with unlike atoms of an element gives the sort that its note names. Unless the quantity names an element, that atom can be of another element from one member to the next, as the one that binds comes first. Outside metals each face has its own zero, its vacuum level, so a change of binding energy between faces includes that of their potentials, and spectra wouldn't show it as it stands. Members can differ in their site and coverage, and their own records have the known errors."], "members": [{"member": "Mo(110), with half a layer of O in threefold hollows (2×1)", "note": "4f7/2 of Ta in TaCl5, bonded to 5 Cl, and to O of the surface; counted from free TaCl5's Ta bonded to 5 Cl; its sort is unchecked against measurements", "r²SCAN": -3.42, "RPBE": -3.39, "PBEsol": -3.17}, {"member": "Ru(0001), with a quarter layer of O in hcp hollows (2×2)", "note": "4f7/2 of Ta in TaCl5, bonded to 5 Cl, and to O of the surface; counted from free TaCl5's Ta bonded to 5 Cl; its sort is unchecked against measurements", "r²SCAN": -3.85, "RPBE": -3.8, "PBEsol": -3.56}, {"member": "Ir(111), with a quarter layer of O in fcc hollows (2×2)", "note": "4f7/2 of Ta in TaCl5, bonded to 5 Cl, and to O of the surface; counted from free TaCl5's Ta bonded to 5 Cl; its sort is unchecked against measurements", "r²SCAN": -3.23, "RPBE": -3.26, "PBEsol": -3.07}], "agreement": {"margin": 0.1, "all methods": {"on_each_member's_sign": {"agree": 3, "disagree": 0}, "on_each_pair's_order": {"agree": 2, "disagree": 0, "too_close_to_tell": 1}}, "RPBE against r²SCAN": {"on_each_member's_sign": {"agree": 3, "disagree": 0}, "on_each_pair's_order": {"agree": 3, "disagree": 0}, "mean_difference": 0.0167, "mean_absolute_difference_as_percent_of_the_mean_size": 1.0, "mean_absolute_difference_in_changes_between_members_as_percent_of_their_mean_size": 12.9}, "PBEsol against r²SCAN": {"on_each_member's_sign": {"agree": 3, "disagree": 0}, "on_each_pair's_order": {"agree": 2, "disagree": 0, "too_close_to_tell": 1}, "mean_difference": 0.233, "mean_absolute_difference_as_percent_of_the_mean_size": 6.7, "mean_absolute_difference_in_changes_between_members_as_percent_of_their_mean_size": 21.0}}}, {"quantity": "Cl 2p3/2 binding energy from the Fermi level, in eV", "methods_and_checks": ["Plane-wave PAW DFT in VASP 6.6.1, as the difference of total energies with and without a core hole, corrected on a surface for the hole's periodic images. Each functional takes the same structure, which r²SCAN+rVV10 in our DFT code relaxed, mostly from a learned potential's proposal. Each element's binding energies are tied to one measured line, so the functionals' agreement on their size shows little, and it's their changes between members that test them. The runs have a frozen core, and on our test molecules r²SCAN's 2p shifts of Al, Si, P and S were on average 6 to 7% larger than all-electron PySCF's, by up to 0.6 eV, and some metals' were off by as large a share or more. A small shift whose initial- and final-state parts nearly cancel can be off by a larger one. A member with unlike atoms of an element gives the sort that its note names. Unless the quantity names an element, that atom can be of another element from one member to the next, as the one that binds comes first. Outside metals each face has its own zero, its vacuum level, so a change of binding energy between faces includes that of their potentials, and spectra wouldn't show it as it stands. Members can differ in their site and coverage, and their own records have the known errors."], "members": [{"member": "Mo(110), with half a layer of O in threefold hollows (2×1)", "note": "2p3/2 of Cl in TaCl5, bonded to Ta, and to 2 Mo of the surface; its sort is unchecked against measurements", "r²SCAN": 198.9, "RPBE": 198.9, "PBEsol": 198.94}, {"member": "Ru(0001), with a quarter layer of O in hcp hollows (2×2)", "note": "2p3/2 of Cl in TaCl5, bonded to Ta, and to 2 Ru of the surface; its sort is unchecked against measurements", "r²SCAN": 198.82, "RPBE": 198.89, "PBEsol": 198.95}, {"member": "Ir(111), with a quarter layer of O in fcc hollows (2×2)", "note": "2p3/2 of Cl in TaCl5, bonded to Ta, and to Ir of the surface; its sort is unchecked against measurements", "r²SCAN": 197.85, "RPBE": 197.96, "PBEsol": 198.01}], "agreement": {"margin": 0.1, "all methods": {"on_each_member's_sign": {"agree": 3, "disagree": 0}, "on_each_pair's_order": {"agree": 2, "disagree": 0, "too_close_to_tell": 1}}, "RPBE against r²SCAN": {"on_each_member's_sign": {"agree": 3, "disagree": 0}, "on_each_pair's_order": {"agree": 2, "disagree": 0, "too_close_to_tell": 1}, "mean_difference": 0.06, "mean_absolute_difference_as_percent_of_the_mean_size": 0.0, "mean_absolute_difference_in_changes_between_members_as_percent_of_their_mean_size": 10.5}, "PBEsol against r²SCAN": {"on_each_member's_sign": {"agree": 3, "disagree": 0}, "on_each_pair's_order": {"agree": 2, "disagree": 0, "too_close_to_tell": 1}, "mean_difference": 0.11, "mean_absolute_difference_as_percent_of_the_mean_size": 0.1, "mean_absolute_difference_in_changes_between_members_as_percent_of_their_mean_size": 11.4}}}, {"quantity": "shift from free TaCl5's Cl bonded to Ta, in eV", "methods_and_checks": ["Plane-wave PAW DFT in VASP 6.6.1, as the difference of total energies with and without a core hole, corrected on a surface for the hole's periodic images. Each functional takes the same structure, which r²SCAN+rVV10 in our DFT code relaxed, mostly from a learned potential's proposal. Each element's binding energies are tied to one measured line, so the functionals' agreement on their size shows little, and it's their changes between members that test them. The runs have a frozen core, and on our test molecules r²SCAN's 2p shifts of Al, Si, P and S were on average 6 to 7% larger than all-electron PySCF's, by up to 0.6 eV, and some metals' were off by as large a share or more. A small shift whose initial- and final-state parts nearly cancel can be off by a larger one. A member with unlike atoms of an element gives the sort that its note names. Unless the quantity names an element, that atom can be of another element from one member to the next, as the one that binds comes first. Outside metals each face has its own zero, its vacuum level, so a change of binding energy between faces includes that of their potentials, and spectra wouldn't show it as it stands. Members can differ in their site and coverage, and their own records have the known errors."], "members": [{"member": "Mo(110), with half a layer of O in threefold hollows (2×1)", "note": "2p3/2 of Cl in TaCl5, bonded to Ta, and to 2 Mo of the surface; counted from free TaCl5's Cl bonded to Ta (the mean of 5 such atoms, at 205.97 eV in r²SCAN, which lie from 205.54 to 206.26); its sort is unchecked against measurements", "r²SCAN": -1.97, "RPBE": -2.05, "PBEsol": -1.87}, {"member": "Ru(0001), with a quarter layer of O in hcp hollows (2×2)", "note": "2p3/2 of Cl in TaCl5, bonded to Ta, and to 2 Ru of the surface; counted from free TaCl5's Cl bonded to Ta (the mean of 5 such atoms, at 205.97 eV in r²SCAN, which lie from 205.54 to 206.26); its sort is unchecked against measurements", "r²SCAN": -1.93, "RPBE": -1.95, "PBEsol": -1.71}, {"member": "Ir(111), with a quarter layer of O in fcc hollows (2×2)", "note": "2p3/2 of Cl in TaCl5, bonded to Ta, and to Ir of the surface; counted from free TaCl5's Cl bonded to Ta (the mean of 5 such atoms, at 205.97 eV in r²SCAN, which lie from 205.54 to 206.26); its sort is unchecked against measurements", "r²SCAN": -2.4, "RPBE": -2.43, "PBEsol": -2.23}], "agreement": {"margin": 0.1, "all methods": {"on_each_member's_sign": {"agree": 3, "disagree": 0}, "on_each_pair's_order": {"agree": 2, "disagree": 0, "too_close_to_tell": 1}}, "RPBE against r²SCAN": {"on_each_member's_sign": {"agree": 3, "disagree": 0}, "on_each_pair's_order": {"agree": 2, "disagree": 0, "too_close_to_tell": 1}, "mean_difference": -0.0433, "mean_absolute_difference_as_percent_of_the_mean_size": 2.1, "mean_absolute_difference_in_changes_between_members_as_percent_of_their_mean_size": 12.8}, "PBEsol against r²SCAN": {"on_each_member's_sign": {"agree": 3, "disagree": 0}, "on_each_pair's_order": {"agree": 2, "disagree": 0, "too_close_to_tell": 1}, "mean_difference": 0.163, "mean_absolute_difference_as_percent_of_the_mean_size": 7.8, "mean_absolute_difference_in_changes_between_members_as_percent_of_their_mean_size": 25.5}}}, {"quantity": "shift from the substrate's own line, of a surface atom that the species has changed, in eV", "methods_and_checks": ["Plane-wave PAW DFT in VASP 6.6.1, as the difference of total energies with and without a core hole, corrected on a surface for the hole's periodic images. Each functional takes the same structure, which r²SCAN+rVV10 in our DFT code relaxed, mostly from a learned potential's proposal. Each element's binding energies are tied to one measured line, so the functionals' agreement on their size shows little, and it's their changes between members that test them. The runs have a frozen core, and on our test molecules r²SCAN's 2p shifts of Al, Si, P and S were on average 6 to 7% larger than all-electron PySCF's, by up to 0.6 eV, and some metals' were off by as large a share or more. A small shift whose initial- and final-state parts nearly cancel can be off by a larger one. A member with unlike atoms of an element gives the sort that its note names. Unless the quantity names an element, that atom can be of another element from one member to the next, as the one that binds comes first. Outside metals each face has its own zero, its vacuum level, so a change of binding energy between faces includes that of their potentials, and spectra wouldn't show it as it stands. Members can differ in their site and coverage, and their own records have the known errors."], "members": [{"member": "Mo(110), with half a layer of O in threefold hollows (2×1)", "note": "3d5/2 of surface Mo bonded to 2 O and 10 Mo, and to Cl of the species; its sort is unchecked against measurements", "r²SCAN": 0.41, "RPBE": 0.36, "PBEsol": 0.37}, {"member": "Ru(0001), with a quarter layer of O in hcp hollows (2×2)", "note": "3d5/2 of surface Ru bonded to O and 9 Ru, and to Cl of the species; its sort is unchecked against measurements", "r²SCAN": 0.14, "RPBE": 0.13, "PBEsol": 0.14}, {"member": "Ir(111), with a quarter layer of O in fcc hollows (2×2)", "note": "4f7/2 of surface Ir bonded to 9 Ir, and to Cl of the species; its sort is unchecked against measurements", "r²SCAN": -0.32, "RPBE": -0.31, "PBEsol": -0.29}], "agreement": {"margin": 0.1, "all methods": {"on_each_member's_sign": {"agree": 3, "disagree": 0}, "on_each_pair's_order": {"agree": 3, "disagree": 0}}, "RPBE against r²SCAN": {"on_each_member's_sign": {"agree": 3, "disagree": 0}, "on_each_pair's_order": {"agree": 3, "disagree": 0}, "mean_difference": -0.0167, "mean_absolute_difference_as_percent_of_the_mean_size": 8.0, "mean_absolute_difference_in_changes_between_members_as_percent_of_their_mean_size": 8.2}, "PBEsol against r²SCAN": {"on_each_member's_sign": {"agree": 3, "disagree": 0}, "on_each_pair's_order": {"agree": 3, "disagree": 0}, "mean_difference": -0.00333, "mean_absolute_difference_as_percent_of_the_mean_size": 8.0, "mean_absolute_difference_in_changes_between_members_as_percent_of_their_mean_size": 9.6}}}]}